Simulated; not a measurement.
{"formula": "Cu2Au8Sn", "space_group": "C2/m", "property": "electric field gradients and quadrupole couplings", "method": {"name": "r²SCAN", "program": "dft", "known_error": "These runs use's own PAW data, which differ from the ground state's."}, "notes": ["The gradients are for atoms at rest. Vzz is the tensor's principal value of largest size. A coupling is the size of eQVzz/h, for the isotope's tabulated quadrupole moment Q (Stone, IAEA, INDC(NDS)-0833, 2021). A site's number counts its element's sites in the structure's order.", "Spin–orbit coupling is left out, which can move the gradients at and beside Au and Sn. In our tests it moved some heavy elements' by next to nothing, and Bi's in Bi₂Se₃ by over half."], "caution": "Some of these results are doubtful; see the notes after them.", "values": {"sites": {"Cu": {"Vzz_1e21_V_per_m2": 0.47, "asymmetry": 0.61, "isotope": "63Cu", "quadrupole_coupling_size_MHz": 2.52, "highest_NQR_line_MHz": 1.33}, "Au1": {"Vzz_1e21_V_per_m2": 7.05, "asymmetry": 0.94, "Vzz_axis": "at 51° to its shortest bond (to Cu)", "isotope": "197Au", "quadrupole_coupling_size_MHz": 93.2, "highest_NQR_line_MHz": 53.0}, "Au2": {"Vzz_1e21_V_per_m2": 3.31, "asymmetry": 0.22, "Vzz_axis": "along a (towards a neighbouring Sn)", "isotope": "197Au", "quadrupole_coupling_size_MHz": 43.8, "highest_NQR_line_MHz": 22.1}, "Au3": {"Vzz_1e21_V_per_m2": 10.5, "asymmetry": 0.94, "Vzz_axis": "at 37° to its shortest bond (to Cu)", "isotope": "197Au", "quadrupole_coupling_size_MHz": 138, "highest_NQR_line_MHz": 78.8}, "Au4": {"Vzz_1e21_V_per_m2": -4.64, "asymmetry": 0.23, "Vzz_axis": "at 43° to its shortest bond (to Cu)", "isotope": "197Au", "quadrupole_coupling_size_MHz": 61.4, "highest_NQR_line_MHz": 31.0}, "Sn": {"Vzz_1e21_V_per_m2": -8.38, "asymmetry": 0.09}}}, "structure": {"cell": {"a": 14.449, "b": 4.113, "c": 6.636, "beta": 108.09}, "sites": [["Cu", "4i", 0.2791, 0, 0.351], ["Au", "4i", 0.1063, 0, 0.4679], ["Au", "4i", 0.1811, 0, 0.9243], ["Au", "4i", 0.3454, 0, 0.7763], ["Au", "4i", 0.455, 0, 0.2785], ["Sn", "2a", 0, 0, 0]], "relaxed_in": "r²SCAN", "starting_structure": "a calculated one from the Alexandria database"}, "ground_state": {"method": "r²SCAN", "program": "dft", "energy_above_hull_meV_per_atom": 38, "magnetic_order": "none"}, "notes_on_the_results": {"notes": ["At Au4, a coarser mesh of k-points changes the gradient by 6%.", "By Löwdin's projections in the DFT code, Au1's d orbitals hold 9.76 electrons, and dxy + dx²−y² − (dxz + dyz)/2 − dz² is −0.01, with z along the axis of Vzz; Au3's d orbitals hold 9.75 electrons, and dxy + dx²−y² − (dxz + dyz)/2 − dz² is 0.00, with z along the axis of Vzz; Au4's d orbitals hold 9.75 electrons, and dxy + dx²−y² − (dxz + dyz)/2 − dz² is −0.02, with z along the axis of Vzz. These counts move charge from anions to cations, so they compare only between sites with like neighbours, and to about 0.03 electron. A positive imbalance makes Vzz more positive, but uneven p orbitals, which aren't counted, often outweigh it.", "The gradient at Au1, Au2, Au3 and Au4 is less sure than the known error says. Those of linear gold(I) were 11 to 38% too small, and those of square-planar gold(III) up to 1.9 mm/s off, most of all where the measured one is near zero.", "At Cu and Sn, a coarser mesh of k-points may change the gradient by up to a quarter, or by 0.04 × 10²¹ V/m² where it is small.", "Where the asymmetry is near 1, Vzz's sign and axis say little."]}, "run_times": {"this_property": ["r²SCAN single point with electric field gradients (11 atoms, 1,024 k-points): 28 s on 16 vCPUs (Intel Xeon).", "r²SCAN single point with electric field gradients on a coarser k-mesh as a check (11 atoms, 512 k-points): 85 s on 4 vCPUs (Intel Xeon).", "r²SCAN single point (11 atoms, 512 k-points): 34 s on 16 vCPUs (Intel Xeon).", "Together these used 22 vCPU-minutes."]}}